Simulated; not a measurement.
{"formula": "Ba8AgN2", "space_group": "C2/m", "property": "surface energy and work function", "of": {"face": "(0 0 1)", "terminations": ["Ag, with 3 Ba at 1.86 Å beneath it as cut", "3 Ba, with Ba at 0.40 Å beneath it as cut"]}, "method": {"name": "r²SCAN+rVV10 on a slab", "program": "dft", "known_error": "In our r²SCAN tests on four faces of Fe and Ni, work functions were 0.25 to 1.0 eV too low, and Fe's mean surface energy matched measurement; other magnets' are untested."}, "notes": ["The slab was started in the crystal's magnetic order, and no other was tried at the face.", "The surface stress is rough: in our test on one face of a metal, it went from 0.8 to 1.9 N/m with the mesh and the thickness.", "Layers, chains or molecules can stay where the learned potential left them, with forces under the limit, so the outer atoms' moves are unsure.", "The cut breaks 3.8 Ba–Ag (3.29 to 3.41 Å) bonds per nm², for the two new faces together.", "The slab's two sides differ, so its energy and stress are their means, and any pair of numbers is in the order of the terminations.", "The slab is bare and stoichiometric. A learned potential (PET-OMat) chose its cut and starting positions, from which r²SCAN+rVV10 relaxed it, with its middle held. A reconstruction may have been missed, and no other thickness was tried.", "The remaining notes are on the crystal's structure and ground state.", "r²SCAN+rVV10 can give a metal moments that are too large, or that the real one lacks, and can choose the wrong order."], "caution": "The crystal's structure or ground state is in some doubt; see the notes after the results.", "values": {"mean_surface_energy_J_per_m2": 0.33, "work_function_eV": [2.77, 2.42], "mean_tensile_surface_stress_averaged_over_directions_N_per_m": 0.0, "outer_atoms_move_out_from_slab_middle_A": [{"Ag": 0.18}, {"Ba": {"least": -0.24, "greatest": -0.09}}]}, "structure": {"cell": {"a": 14.5, "b": 10.766, "c": 7.378, "beta": 91.26}, "sites": [["Ba", "4i", 0.18, 0, 0.306], ["Ba", "4i", 0.3609, 0, 0.7458], ["Ba", "8j", 0.1191, 0.1921, 0.7493], ["Ag", "2a", 0, 0, 0], ["N", "4i", 0.1979, 0, 0.6427]], "relaxed_in": "r²SCAN+rVV10", "starting_structure": "a calculated one from the Alexandria database", "slab": {"atoms": 22, "thickness_A": 14.8, "surface_cell": {"a": 10.77, "b": 9.03, "gamma": 126.6}}}, "ground_state": {"method": "r²SCAN+rVV10", "program": "dft", "energy_above_hull_meV_per_atom": 56, "magnetic_order": "ferromagnetic", "kind_of_order_is_decided_in_this_method": false}, "notes_on_the_results": {"notes": ["Another cut of this face gives 0.32 J/m².", "The remaining notes are on the crystal's structure and ground state.", "The crystal's relaxation moved far from the starting structure.", "The magnetic order is undecided, since no order with opposed spins was tried."]}, "run_times": {"this_property": ["The learned potential PET-OMat, first guess at the structure, which DFT may not use (11 atoms): 8 s on 4 vCPUs (AMD EPYC).", "The learned potential PET-OMat, screening and relaxations of candidate slabs, 3 runs (at most 96 atoms): from 41 s (1 face) to 4.8 min (14 faces) on 16 vCPUs, summing to 6.4 min.", "r²SCAN+rVV10 relaxation in a fixed cell, 4 runs (spin-polarised, cell with vacuum): from 6.6 min (22 atoms, 16 k-points, 6 steps) to 29 min (44 atoms, 12 k-points, 9 steps) on 16 vCPUs (Intel Xeon), summing to 58 min.", "r²SCAN+rVV10 single point, 8 runs (spin-polarised): from 80 s (11 atoms, 324 k-points) to 24 min (44 atoms, 24 k-points, cell with vacuum) on 16 vCPUs, summing to 81 min.", "Together these used 39 vCPU-hours.", "These runs were for 4 cuts of its faces together."]}}